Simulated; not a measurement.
{"step": "Ni(tmeda)Cl2* → Ni(CH3N(CH3)CH2CHN(CH3)CH3)Cl2* + H*", "covered_by": "Ni*, 36 in the cell, or 21.9 a nm²", "abbreviations": {"tmeda": "tetramethylethylenediamine, C6H16N2"}, "face": "NiAl(110)", "about": "Part of a network of reactions for the thermal atomic layer deposition of NiAl on itself. The slab was cut from the crystal at rev-vdW-DF2's lattice (a = 2.881 Å), and is 6.2 Å thick, with its lowest 50% of atoms held and Al and Ni outermost. In rev-vdW-DF2 it had the lowest surface energy of 8 endings of 5 low-index faces that aren't polar, each in its smallest cell, at chemical potentials midway between those of the film's equilibria with its two neighbouring solids. In rev-vdW-DF2's tests of this slab with Cl, CO and an adatom, a finer k-mesh than the energies' moved an energy of adsorption by up to 0.02 eV (1.2%), a wider cell (where the site was the same) by 0.01 eV (1.1%), and more held layers by 0.04 eV (2.9%), where the percentages are of those energies' mean size.", "method": "Plane-wave PAW DFT in our DFT code. rev-vdW-DF2 made the structures and vibrations, from starts that learned potentials proposed, and r²SCAN+rVV10, optB88-vdW and RPBE are single points on those structures. optB88-vdW is close kin to rev-vdW-DF2, so their agreement shows little. RPBE has no dispersion, so it binds large fragments too weakly, to the slab and to each other. A star marks what is adsorbed. Energies are electronic, with no zero-point energy unless they say so. PET-MAD ran with D3 dispersion. The slab is Al56Ni56, with its lowest 56 atoms held, in a cell of 1.64 nm² by 27.5 Å, with a dipole correction. Its k-mesh is 2×2 shifted for structures and 3×3 for energies, which are extrapolated from a Gaussian smearing of 0.2 eV. Each energy had a search for lower electronic states. rev-vdW-DF2's also tested for a magnet, and the other methods have spin only where it found one. In a bond or a structure the slab's atoms are marked (s) and the layer's (l), and z is from the slab's highest atom under the layer alone. Atoms count as bonded within 1.22 times the sum of their covalent radii plus 0.1 Å, and hollows of different stacking aren't told apart. Wavenumbers are with the slab held still, so by the reduced mass the stretch of a bond to one of its atoms is too low, by up to about half where that atom is much the lighter. The layer is held still too, so the stretch of a heavy atom's bond to one of its light atoms can be several times too low. The layer serves as the surface. Its atoms stay near their places in the lowest arrangement found in which all touch the slab, and none of the slab's moves by over about 1.8 Å. Each energy is taken against that layer alone. Whatever the equation names is added to the whole layer. Whether such a layer would form, or last at a process's temperature, isn't tested here. Each reactant and product is at its lowest found, in a cell of its own with the whole layer. But Ni(tmeda)Cl2* was sought by landing the free molecule, so a lower form may lie behind a barrier. A path may pass through such a form, and the values still count from the given one.", "the_layer_alone_in_rev-vdW-DF2": {"copies_by_their_bonds": {"Ni to 2 Al and 1 Ni": 16, "Ni to 2 Al and 2 Ni": 6, "Ni to 1 Al": 6, "Ni to 1 Al and 2 Ni": 4, "Ni to 1 Ni": 4}, "contacts_of_bonding_length_between_copies": {"Ni–Ni": 108}}, "search": "The learned potential PET-MAD began 18 scans and 40 guesses with the bonds half made, and refined the lowest. DFT tried 3 of its lowest paths, and a lower one may exist. Moves between sites are taken to be faster than the step.", "known_errors": ["Against 15 barriers of small molecules on Ru, Rh, Ir and NiAl, derived from measurements (three are those of functionals that match molecular beams, one of them RPBE), the mean absolute error was 0.41 eV (46% of the mean size) in rev-vdW-DF2, 0.50 (55%) in r²SCAN+rVV10, 0.35 (39%) in optB88-vdW and 0.16 (18%) in RPBE. On average rev-vdW-DF2 put the 7 from the gas 0.56 eV (77%) too low, the 5 splittings on the surface 0.29 eV (31%) too low and the 3 recombinations 0.28 eV (22%) too high. In rev-vdW-DF2, 29 differences between them of over 0.2 eV (0.87 on average) were 58% off, and 86% had the right sign. So rev-vdW-DF2 missed our pass mark (0.2 eV and 25%, with differences under 50% off and 85% right in sign). RPBE met it. Trends between faces are barely tested. No measured case had a halogen, a precursor or a large ligand, or was on Mo or a silicide.", "In all 26 whole reactions that were checked against tabulated enthalpies (of metal halides, carbonyls and RuO₄), all four methods put the way from the gaseous precursor to the film too far uphill, by a mean 1.6 to 1.9 eV a molecule (47% to 57% of the mean size). Their spread doesn't show this error, and how it's shared among the steps is unknown.", "That check is of clean faces. Among spectators only two values were checked, water's binding among O on Ru and CO's barrier to burning among O on Rh (with 0.44 of a layer, against the measured 0.5), and the mean absolute error was 0.18 eV (20% of the mean size) in rev-vdW-DF2, 0.33 (37%) in r²SCAN+rVV10, 0.18 (21%) in optB88-vdW and 0.27 (30%) in RPBE. These are too few for a pass.", "A lower arrangement may exist. A fragment that is no step's reactant has seldom had such a start.", "Of 161 random states and tops on covered faces, a search twice as long from another seed found one lower by over 0.1 eV for 29 (18%), by 1.12 eV at most, and only a higher one for 25. It found one for 1 of the 2 that had none.", "In 14 random cases with no spin in the narrower cells, VASP's r²SCAN+rVV10 gave the saddles' heights over their two ends within 0.008 eV of this program's on average (1.0% of their mean size), and 0.04 eV at worst."], "outcome": "The top is a saddle that was converged on DFT's forces, with a negative curvature along its mode. DFT relaxations from its two sides gave the structures before and after it. Those could stop at 0.05 eV/Å, so either may be a shelf and no true minimum.", "top_above_the_reactants_eV": {"covered": {"rev-vdW-DF2": 1.24, "r²SCAN+rVV10": 1.2, "optB88-vdW": 1.34, "RPBE": 1.57, "range": "0.37 eV, 28% of their mean size (0.14 eV without RPBE)"}, "clean": {"rev-vdW-DF2": 2.16, "r²SCAN+rVV10": 2.26, "optB88-vdW": 2.28, "RPBE": 2.63}}, "top_above_the_free_molecule_eV": {"covered": {"rev-vdW-DF2": -1.33, "r²SCAN+rVV10": -1.23, "optB88-vdW": -1.43, "RPBE": 0.77, "range": "2.20 eV, 185% of their mean size (0.20 eV without RPBE)", "signs": "differ, but only by RPBE's"}, "clean": {"rev-vdW-DF2": 0.55, "r²SCAN+rVV10": 0.82, "optB88-vdW": 0.51, "RPBE": 2.55}}, "rise_of_the_top_from_the_clean_face_eV": {"rev-vdW-DF2": -1.88, "r²SCAN+rVV10": -2.06, "optB88-vdW": -1.94, "RPBE": -1.78, "range": "0.28 eV, 15% of their mean size (0.18 eV without RPBE)", "signs": "agree"}, "rates": {"about": "By transition-state theory, at kT/h over the highest in free energy of the top and the two sides, with no tunnelling, diffusion or count of equivalent paths. Where two fragments meet, a constant is per site, and is to be multiplied by both coverages. The adsorbate's atoms vibrate harmonically on a rigid slab, with imaginary modes and those under 50 cm⁻¹ raised to that, which understates the entropy of what is loosely bound. They leave out the layer's own vibrations and the entropy of its arrangements. The products apart have no energy here, so no rise to them is counted.", "°C": [200, 300, 400], "forward": {"rev-vdW-DF2_zero_point_change_to_the_top_eV": -0.21, "rev-vdW-DF2_prefactor_over_the_top_at_300_°C_per_s": "4.4e+12", "log10_rate_constant_per_s": {"rev-vdW-DF2": [1.7, 3.7, 5.1], "r²SCAN+rVV10": [2.1, 4.0, 5.3], "optB88-vdW": [0.6, 2.8, 4.3], "RPBE": [-1.9, 0.7, 2.6], "range": [4.0, 3.3, 2.7], "range_without_RPBE": [1.5, 1.2, 1.0]}}, "from_the_gas": {"about": "Of an ideal gas that is trapped at every collision, and then either leaves or takes this step, on 15 sites a nm².", "collisions_per_site_and_s_at_10_Pa": [5200.0, 4700.0, 4300.0], "log10_chance_per_collision": {"rev-vdW-DF2": [0.0, 0.0, 0.0], "r²SCAN+rVV10": [0.0, 0.0, 0.0], "optB88-vdW": [0.0, 0.0, 0.0], "RPBE": [-11.5, -10.2, -9.2], "range": [11.5, 10.2, 9.2], "range_without_RPBE": [0.0, 0.0, 0.0]}}}, "in_rev-vdW-DF2": {"apart": {"Ni(tmeda)Cl2*": "Ni to 1 Ni; Cl to 1 Ni (×2)"}, "along_the_path": {"before": {"eV_against_the_top_on_the_structures_mesh": -1.21, "parting_C11–H13_Å": 1.1, "bonded": "Cl to 1 Ni; Cl to 2 Ni"}, "top": {"eV_against_the_top_on_the_structures_mesh": 0.0, "parting_C11–H13_Å": 1.58, "bonded": "C to 1 Ni; H to 1 Ni; Cl to 1 Ni; Cl to 2 Ni"}, "after": {"eV_against_the_top_on_the_structures_mesh": -0.61, "parting_C11–H13_Å": 2.67, "bonded": "C to 1 Ni; H to 3 Ni; Cl to 1 Ni; Cl to 2 Ni"}}, "at_the_top": {"bonds_to_the_slab_Å": {"C11–Ni(l)": [2.09], "H13–Ni(l)": [1.52], "Cl26–Ni(l)": [2.19], "Cl27–Ni(l)": [2.23, 2.33]}, "own_bonds_Å": {"Ni1–N6": 2.09, "C2–N6": 1.49, "N6–C7": 1.48, "N6–C11": 1.49, "C11–C14": 1.52, "Ni1–N17": 2.08, "C14–N17": 1.51, "N17–C18": 1.48, "N17–C22": 1.49, "Ni1–Cl26": 2.24, "Ni1–Cl27": 2.29}, "bader_charge_e": -0.28, "bader_charges_e": {"Ni1": 0.69, "C2": 0.29, "N6": -0.92, "C7": 0.28, "C11": 0.14, "C14": 0.28, "N17": -0.91, "C18": 0.27, "C22": 0.29, "Cl26": -0.51, "Cl27": -0.5}, "work_function_eV": {"the_layer_alone": 5.33, "with_it": 3.88}, "moment_of_the_cell_μB": {"the_layer_alone": 5.74, "with_it": 4.89}, "wavenumbers_cm-1": "839i 36 50 60 60 88 121 142 153 160 165 177 183 205 211 227 234 254 257 275 294 298 306 339 397 414 451 470 493 511 583 655 752 800 915 931 949 988 993 1006 1021 1067 1074 1115 1141 1150 1158 1204 1207 1245 1257 1324 1371 1376 1400 1401 1406 1409 1418 1426 1434 1444 1444 1457 1477 1673 2853 2871 2884 2909 2923 2930 2934 2945 2988 3012 3021 3039 3045 3071 3097", "structure_Å": "Ni1 0.00 0.00 4.86; C2 1.12 -2.10 6.83; H3 0.13 -2.17 7.29; H4 1.64 -3.07 6.94; H5 1.71 -1.34 7.35; N6 0.96 -1.79 5.38; C7 0.37 -3.01 4.80; H8 1.10 -3.84 4.86; H9 0.12 -2.84 3.74; H10 -0.55 -3.27 5.33; C11 2.25 -1.44 4.73; H12 2.96 -2.29 4.81; H13 1.53 -0.72 3.53; C14 2.82 -0.19 5.38; H15 3.63 0.19 4.76; H16 3.25 -0.42 6.37; N17 1.76 0.87 5.54; C18 2.27 2.12 4.93; H19 1.52 2.92 5.00; H20 3.20 2.44 5.44; H21 2.50 1.94 3.87; C22 1.46 1.21 6.96; H23 0.78 2.08 6.97; H24 0.96 0.39 7.48; H25 2.39 1.48 7.50; Cl26 -2.01 -0.98 4.66; Cl27 -0.97 2.03 4.40; Ni(l) 2.36 -1.63 2.65; Ni(l) -2.20 -1.61 2.57; Ni(l) -2.37 2.16 2.54; Ni(l) 0.14 2.17 2.47"}}, "notes": ["Each method takes the free molecule at its own lowest spin, with 0 unpaired electrons in rev-vdW-DF2, but 2 in r²SCAN+rVV10 and 2 in RPBE. On the surface they all began from rev-vdW-DF2's spin, so one that favours another may bind it too weakly, by up to several tenths of an eV.", "Ni(tmeda)Cl2* is taken as it lands from the gas, with no full bond from its Ni to the slab. A form with one may be much lower, and may be the one in which it lands on another face."], "doubts": ["Some of these results are doubtful; see the notes after them."], "notes_on_the_results": {"doubts": ["Ni(tmeda)Cl2* has a moment in r²SCAN+rVV10 and RPBE that differs from rev-vdW-DF2's by over 2 μB, so that energy may include the slab's own magnetism.", "Ni(tmeda)Cl2* had the program's warning on its electronic state: unconfirmed state.", "In rev-vdW-DF2 1 of 4 starts of Ni(tmeda)Cl2* didn't stay as they were. The lowest of those became Ni(tmeda)* + 2 Cl*, 1.46 eV below the given state, which may be short-lived.", "The top has a moment in r²SCAN+rVV10 and RPBE that differs from rev-vdW-DF2's by over 2 μB, so that energy may include the slab's own magnetism.", "The layer alone has a moment in r²SCAN+rVV10 and RPBE that differs from rev-vdW-DF2's by over 2 μB, so that energy may include the slab's own magnetism.", "The layer alone had the program's warning on its electronic state: unconfirmed state."]}, "run_times": ["a search for a fragment's layers with the learned potential PET-MAD (151 atoms): 4,336 s on 16 vCPUs (AMD EPYC).", "anneals by molecular dynamics, and relaxations with a learned potential, and not DFT (148 atoms): 65 s on one shared H100.", "relaxations with a learned potential, and not DFT (148 atoms): 2 s on one shared H100.", "rev-vdW-DF2 relaxation of a slab in our DFT code, 4 runs (148 atoms): 333 to 999 s each on 16 vCPUs (AMD EPYC).", "rev-vdW-DF2 single point on a slab in our DFT code, with a search for lower electronic states, 3 runs (148 to 175 atoms): 835 to 1,083 s each on 32 vCPUs (AMD EPYC).", "a search for a fragment's poses with the learned potential PET-MAD (175 atoms): 2,976 s on 16 vCPUs (Intel Xeon).", "a search for a step's saddles with the learned potential PET-MAD (175 atoms): 1,420 s on 16 vCPUs (Intel Xeon).", "rev-vdW-DF2 search for a saddle and its ends in our DFT code, with the learned potential PET-MAD choosing the steps (175 atoms): 13,765 s on 16 vCPUs (AMD EPYC).", "r²SCAN+rVV10 single point on a slab in our DFT code, with a search for lower electronic states, 2 runs (148 to 175 atoms): 904 to 1,383 s each on 32 vCPUs (AMD EPYC).", "optB88-vdW single point on a slab in our DFT code, with a search for lower electronic states, 2 runs (148 to 175 atoms): 401 to 424 s each on 32 vCPUs (AMD EPYC).", "RPBE single point on a slab in our DFT code, with a search for lower electronic states, 2 runs (148 to 175 atoms): 312 to 395 s each on 32 vCPUs (AMD EPYC, Intel Xeon).", "rev-vdW-DF2 single point on a slab in our DFT code, with a search for lower electronic states (148 atoms): 471 s on 16 vCPUs (AMD EPYC).", "rev-vdW-DF2 force constants of an adsorbate by finite differences in our DFT code, 5 runs (175 atoms): 2,202 to 4,761 s each on 16 vCPUs (AMD EPYC, Intel Xeon)."]}